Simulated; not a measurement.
{"formula": "Ag2V2O7", "space_group": "C2/m", "property": "electric field gradients and quadrupole couplings", "method": {"name": "r²SCAN", "program": "dft", "known_error": "In our tests on 74 crystals, none a known magnet or with a U, 83 quadrupole couplings lay typically 10% from the measured ones, but small ones can be far off, and in four salts with nearly degenerate d orbitals Fe's Mössbauer splittings were mostly 1.6 to 3 times too large."}, "notes": ["The gradients are for atoms at rest. Vzz is the tensor's principal value of largest size. A coupling is the size of eQVzz/h, for the isotope's tabulated quadrupole moment Q (Stone, IAEA, INDC(NDS)-0833, 2021). A site's number counts its element's sites in the structure's order.", "The gradients are those of the magnetic state, whose order, uneven filling of the orbitals or slight distortion can give a site a gradient or an asymmetry that the structure's symmetry forbids. Where it makes a site's atoms differ, the largest is given. An NQR line leaves out the hyperfine field of that order, which would split it.", "The remaining notes are on the crystal's structure and ground state.", "r²SCAN can choose the wrong magnetic order, or give one to a crystal that really has none."], "caution": "Some of these results are doubtful; see the notes after them.", "values": {"sites": {"Ag": {"Vzz_1e21_V_per_m2": -6.73, "asymmetry": 0.4}, "V": {"Vzz_1e21_V_per_m2": 4.13, "asymmetry": 0.01, "Vzz_axis": "along a", "isotope": "51V", "quadrupole_coupling_size_MHz": 5.19, "highest_NQR_line_MHz": 1.11}, "O1": {"Vzz_1e21_V_per_m2": 4.21, "asymmetry": 0.07, "isotope": "17O", "quadrupole_coupling_size_MHz": 2.6, "highest_NQR_line_MHz": 0.781}, "O2": {"Vzz_1e21_V_per_m2": -6.67, "asymmetry": 0.84, "isotope": "17O", "quadrupole_coupling_size_MHz": 4.13, "highest_NQR_line_MHz": 1.12}, "O3": {"Vzz_1e21_V_per_m2": 6.43, "asymmetry": 0.74, "isotope": "17O", "quadrupole_coupling_size_MHz": 3.98, "highest_NQR_line_MHz": 1.1}}}, "structure": {"cell": {"a": 7.785, "b": 8.852, "c": 4.986, "beta": 109.81}, "sites": [["Ag", "4g", 0, 0.3094, 0], ["V", "4i", 0.2008, 0, 0.4148], ["O", "2c", 0, 0, 0.5], ["O", "4i", 0.3827, 0, 0.7373], ["O", "8j", 0.2046, 0.1556, 0.2255]], "relaxed_in": "r²SCAN", "starting_structure": "a calculated one from the Alexandria database"}, "ground_state": {"method": "r²SCAN", "program": "dft", "energy_above_hull_meV_per_atom": 59, "magnetic_order": "antiferromagnetic"}, "notes_on_the_results": {"notes": ["By Löwdin's projections, V's d orbitals hold 3.26 electrons, and dxy + dx²−y² − (dxz + dyz)/2 − dz² is +0.15, with z along the axis of Vzz. These counts move charge from anions to cations, so they compare only between sites with like neighbours, and to about 0.03 electron. A positive imbalance makes Vzz more positive, but uneven p orbitals, which aren't counted, often outweigh it.", "Where the asymmetry is near 1, Vzz's sign and axis say little.", "The remaining notes are on the crystal's structure and ground state.", "Another structure of this formula, one built by analogy with a form of Cu₂V₂O₇, in space group C2/c, lies 6 meV per atom below the crystal.", "Without a U, the gap in r²SCAN of a compound with moments on an open d shell can be several times too narrow."]}, "run_times": {"this_property": ["r²SCAN single point with electric field gradients (11 atoms, 288 k-points, spin-polarised): 43 s on 16 vCPUs (AMD EPYC).", "r²SCAN single point (11 atoms, 288 k-points, spin-polarised): 41 s on 16 vCPUs (AMD EPYC).", "Together these used 22 vCPU-minutes."]}}